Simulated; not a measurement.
{"formula": "TlSnVCl6", "space_group": "P312", "property": "magnetic ground state among collinear orders", "method": {"name": "r²SCAN+U+rVV10 (U = 1 eV on V)", "program": "dft", "known_error": "On oxides and halides with a U in our tests, it told rightly whether a magnet has a net moment or is an antiferromagnet in 158 of 184, missed measured ordered moments by 0.3 μB on average, and gave an order to 10 of 11 that really have none. Its competing phases and elements may have used any of our builds. Put on one zero, their energies agreed within 0.13 meV per atom in nine of ten, but about one magnetic run in fifty ended in another state."}, "notes": ["The moments are spins alone, and a site's is that within a sphere whose radius is about 0.4 of its atom's shortest bond.", "The values with spin–orbit coupling rest on a further run, with no atom moved and the spins started along c. All the others leave it out.", "In our tests on five chlorides and bromides, the gap in r²SCAN with a U was up to 1.5 eV too narrow."], "caution": "Some of these results are doubtful; see the notes after them.", "structure": {"cell": {"a": 6.895, "c": 6.452}, "sites": [["Tl", "1a", 0, 0, 0], ["Sn", "1d", "1/3", "2/3", 0.5], ["V", "1f", "2/3", "1/3", 0.5], ["Cl", "6l", 0.3903, 0.044, 0.7172]], "relaxed_in": "r²SCAN+U+rVV10 (U = 1 eV on V)", "starting_structure": "a calculated one from the Alexandria database"}, "values": {"magnetic_order": "ferromagnetic", "kind_of_order_is_decided_in_this_method": false, "net_moment_μB_per_formula_unit": 2.0, "magnetisation_T": 0.088, "site_moments_μB": {"V": 1.8}, "with_spin_orbit": {"sizes_of_spin_moments_μB": {"V": 1.8}, "net_spin_moment_μB_per_formula_unit": 2.0}, "without_it_on_the_same_k_points": {"sizes_of_spin_moments_μB": {"V": 1.8}, "net_spin_moment_μB_per_formula_unit": 2.0}, "list_of_orders": [{"order": "parallel spins", "energy_meV_per_magnetic_atom": 0}, {"order": "spins opposed in all of the V–V pairs at 6.45 Å and none at 6.89 Å", "energy_meV_per_magnetic_atom": 0.0}, {"order": "spins opposed in all of the V–V pairs at 6.45 Å and 2/3 at 6.89 Å", "energy_meV_per_magnetic_atom": 5.1}, {"order": "spins opposed in half of the V–V pairs at 6.45 Å and 2/3 at 6.89 Å", "energy_meV_per_magnetic_atom": 5.2}]}, "ground_state": {"method": "r²SCAN+U+rVV10", "program": "dft", "energy_above_hull_meV_per_atom": 85}, "notes_on_the_results": {"notes": ["By their coarse meshes of k-points, the list's energies can be several meV off.", "The magnetic order is undecided, since the lowest states are too close to rank with confidence. One of them has opposed spins and no net moment, and the values are for another.", "This is the lowest state found from six collinear starts. The list's distances and energies, per V, are from rougher runs with fewer k-points, on the structure relaxed from parallel spins. With the full k-points, and relaxed only where that promised a gain, the best other state lies within 0.1 meV per V of it. The gap depends on the order: in r²SCAN+U+rVV10 and on the same k-points, another state, with opposed spins and no net moment, has a gap that is 0.08 eV wider. The list leaves out further states, from +5.3 up.", "The electrons with a U may settle in several states, and this is the lowest that a search found in this cell."]}}